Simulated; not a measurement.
{"material": "amorphous Hf₃₈Al₃₄Si₂₈ oxynitride with 12% N", "family": "amorphous high-κ oxides", "design": {"base": "Hf", "second": "Si", "second_percent": 28, "third": "Al", "third_percent": 34, "fourth": null, "fourth_percent": 0, "nitrogen": 12}, "nominal_atomic_percent": {"Al": 12.47, "Hf": 13.94, "N": 7.6, "O": 55.72, "Si": 10.27}, "method": "One cell of this glass, which learned potentials quenched from the melt and DFT then relaxed. One cell's values scatter about the glass's. Springs kept the hot anions from pairing. So fast a quench leaves more disorder than a real glass has, and the composition may really crystallise or unmix. VASP then calculated the cells in r²SCAN+rVV10 at one k-point, without spin. A cell counts as relaxed if no force is over 0.15 eV/Å. A learned potential proposes how the ions follow a strain or a field, and directions in which it slides are pinned. That can leave one cell's modulus a fifth too high. The moduli are Voigt's averages, an upper bound. Neighbours are counted within 1.32 times the cation's usual distance to its three nearest anions, and their means are over the cations. The mean bond length averages each kind of bond's median. The formation energy is from the elements' crystals and molecules, whose runs had their own cutoff and k-meshes, with no correction. The electrons' responses are plain r²SCAN's. The spectrum is of independent electrons on a finer mesh, with the empty bands raised by HSE06's shift. Tauc's line is fitted where α is 30,000 to 200,000 per cm, and no gap is given where it ends well below the cells' lowest transitions. The index is at 633 nm, from ε∞ in a finite field, with that spectrum's dispersion.", "check_against_measurements": {"summary": "Against measurements on dense films and bulk glasses of oxides and oxynitrides, this method's mean error, and its root-mean-square error in a change, were: density 1% low and 5% (45 cases); Young's modulus 18% low and 21% (29 cases); index 1% high and 3% (34 cases); dielectric constant κ 3% low and 37% (76 cases); Tauc gap 13% low and 23% (31 cases, and 1 with no value). Over amorphous materials of all sorts, they were 1% high and 2% for 50 bond lengths, and 1% high and 13% for 53 coordination numbers. No formation energy or thermal conductivity was compared.", "properties": {"density": {"bar": "met", "least_change_taken_as_resolved": "12%"}, "Young's modulus": {"bar": "missed, with an error in a change of 21% (23% among films), against a bar of 11% and 64% for predicting no change", "least_change_taken_as_resolved": "26%"}, "refractive index": {"bar": "missed, with an error in a change of 4.1% among films, against a bar of 3.5% and 19% for predicting no change", "least_change_taken_as_resolved": "7%"}, "dielectric constant κ": {"bar": "missed, with an error in a change of 37% (45% among films), against a bar of 15% and 90% for predicting no change", "least_change_taken_as_resolved": "57%"}, "Tauc gap": {"bar": "missed, with an error in a change of 23%, against a bar of 9% and 39% for predicting no change", "least_change_taken_as_resolved": "26%"}, "mean bond length": {"bar": "missed, with an error in a change of 2.7% among films, against a bar of 2% and 22% for predicting no change", "least_change_taken_as_resolved": "4%"}, "mean coordination number": {"bar": "missed, with an error in a change of 13% (15% among films), against a bar of 10% and 69% for predicting no change", "least_change_taken_as_resolved": "17%"}}}, "atoms_in_the_cell": {"Al": 13, "Hf": 14, "N": 7, "O": 57, "Si": 10}, "density_g_per_cm3": 5.607, "youngs_modulus_gpa": 126.437, "mean_coordination": 5.0, "mean_bond_length_angstrom": 1.92, "formation_energy_ev_per_atom": -3.068, "static_dielectric_constant": 11.157, "refractive_index": 1.865, "tauc_gap_ev": 4.78, "bulk_modulus_gpa": 97.352, "shear_modulus_gpa": 49.253, "electronic_dielectric_constant": 3.392, "hse06_gap_between_levels_at_gamma_ev": 4.613, "failures": [], "structure_from_the_learned_potential": {"cubic_cell_side_angstrom": 10.727, "positions_angstrom": {"Al": [[3.115, 4.649, 6.044], [7.018, 6.039, 7.896], [2.311, 9.954, 9.726], [10.244, 5.758, 10.273], [6.988, 8.256, 5.641], [2.16, 0.08, 4.471], [9.937, 7.277, 5.53], [3.084, 1.694, 2.469], [3.522, 4.898, 3.232], [2.949, 2.048, 7.388], [0.223, 3.937, 7.539], [6.023, 7.233, 2.19], [7.39, 0.495, 6.018]], "Hf": [[4.227, 9.861, 7.069], [10.361, 8.898, 10.6], [6.419, 5.099, 0.393], [8.133, 3.985, 5.613], [1.182, 2.075, 10.096], [1.525, 7.07, 8.2], [4.799, 9.327, 3.74], [3.99, 4.757, 8.913], [0.621, 3.216, 4.428], [9.058, 5.741, 3.082], [5.01, 9.261, 10.543], [3.064, 6.988, 1.062], [4.778, 1.85, 10.093], [8.371, 3.185, 9.057]], "N": [[4.659, 1.099, 7.786], [2.224, 9.192, 8.03], [6.31, 7.565, 0.297], [8.018, 4.564, 7.525], [4.411, 3.624, 6.969], [2.592, 0.472, 6.182], [6.179, 7.532, 4.069]], "O": [[6.524, 9.978, 3.018], [10.35, 2.807, 8.749], [6.338, 2.676, 8.834], [10.375, 9.016, 1.832], [9.057, 7.141, 10.588], [8.257, 9.475, 10.522], [0.581, 7.21, 6.508], [1.022, 9.579, 4.079], [7.568, 7.574, 8.536], [10.303, 7.374, 3.788], [4.74, 1.629, 1.463], [2.957, 2.843, 9.201], [0.109, 5.459, 8.507], [4.704, 5.894, 2.008], [8.751, 8.543, 6.1], [6.224, 0.259, 10.58], [2.146, 1.961, 1.029], [10.096, 3.412, 6.069], [4.796, 3.886, 10.623], [3.826, 8.869, 5.373], [8.573, 1.417, 10.077], [6.187, 9.861, 5.869], [9.996, 8.893, 8.551], [4.177, 5.669, 4.794], [5.055, 8.949, 8.649], [5.832, 5.546, 9.097], [4.552, 8.4, 1.955], [10.42, 5.658, 1.507], [6.55, 4.749, 4.625], [8.275, 0.021, 7.427], [8.193, 0.655, 1.747], [0.683, 4.103, 10.661], [9.265, 3.929, 3.796], [3.006, 6.111, 9.935], [8.788, 6.01, 5.168], [6.432, 1.801, 3.496], [3.055, 8.644, 10.653], [1.856, 7.686, 2.437], [0.801, 10.57, 10.416], [3.666, 0.212, 10.185], [10.711, 10.338, 6.583], [6.86, 2.191, 6.282], [0.759, 7.258, 10.231], [6.23, 6.757, 6.425], [8.341, 4.635, 10.394], [3.536, 0.127, 3.303], [2.897, 5.827, 7.378], [6.603, 3.572, 1.664], [1.593, 1.016, 8.343], [1.734, 1.683, 3.84], [7.423, 6.058, 2.07], [2.342, 5.119, 1.844], [0.495, 3.373, 2.486], [4.156, 3.222, 3.125], [8.326, 0.505, 4.535], [1.785, 3.412, 6.761], [2.133, 4.522, 4.472]], "Si": [[9.409, 9.636, 7.272], [5.58, 2.451, 7.33], [7.45, 0.547, 3.185], [0.882, 4.502, 1.485], [5.571, 2.653, 2.434], [0.579, 8.478, 3.022], [5.751, 6.104, 4.932], [1.456, 10.509, 7.227], [7.819, 0.324, 0.197], [7.695, 7.876, 10.102]]}}, "structure_relaxed_by_dft": {"cubic_cell_side_angstrom": 10.703, "positions_angstrom": {"Al": [[3.113, 4.642, 6.007], [6.997, 6.031, 7.875], [2.292, 9.968, 9.699], [10.181, 5.719, 10.264], [6.979, 8.231, 5.625], [2.172, 0.075, 4.458], [9.918, 7.236, 5.536], [3.088, 1.695, 2.461], [3.511, 4.9, 3.199], [2.95, 2.039, 7.362], [0.236, 3.935, 7.513], [6.01, 7.226, 2.165], [7.385, 0.479, 6.022]], "Hf": [[4.222, 9.828, 7.076], [10.352, 8.868, 10.591], [6.386, 5.095, 0.386], [8.111, 3.943, 5.586], [1.162, 2.064, 10.069], [1.526, 7.042, 8.21], [4.79, 9.296, 3.729], [3.968, 4.747, 8.876], [0.624, 3.198, 4.424], [9.006, 5.733, 3.093], [4.974, 9.259, 10.549], [3.017, 6.983, 1.041], [4.753, 1.869, 10.095], [8.361, 3.185, 9.024]], "N": [[4.657, 1.095, 7.765], [2.214, 9.165, 8.021], [6.294, 7.571, 0.294], [7.975, 4.542, 7.493], [4.414, 3.627, 6.944], [2.59, 0.479, 6.168], [6.187, 7.514, 4.042]], "O": [[6.508, 9.971, 2.998], [10.341, 2.796, 8.708], [6.312, 2.685, 8.844], [10.325, 9.007, 1.845], [9.038, 7.134, 10.565], [8.256, 9.464, 10.498], [0.593, 7.168, 6.5], [1.018, 9.563, 4.079], [7.558, 7.564, 8.509], [10.263, 7.353, 3.794], [4.756, 1.611, 1.479], [2.943, 2.85, 9.155], [0.105, 5.444, 8.5], [4.689, 5.881, 1.989], [8.738, 8.51, 6.095], [6.212, 0.272, 10.556], [2.192, 1.994, 1.0], [10.066, 3.405, 6.06], [4.74, 3.895, 10.614], [3.815, 8.853, 5.363], [8.571, 1.424, 10.047], [6.182, 9.832, 5.849], [10.0, 8.847, 8.542], [4.175, 5.657, 4.764], [5.032, 8.911, 8.653], [5.817, 5.534, 9.078], [4.525, 8.377, 1.94], [10.368, 5.624, 1.534], [6.547, 4.729, 4.566], [8.249, 10.7, 7.442], [8.191, 0.67, 1.743], [0.648, 4.087, 10.639], [9.249, 3.917, 3.771], [2.994, 6.136, 9.87], [8.762, 5.978, 5.174], [6.449, 1.819, 3.514], [3.016, 8.661, 10.65], [1.834, 7.661, 2.448], [0.781, 10.568, 10.414], [3.654, 0.228, 10.162], [10.68, 10.326, 6.577], [6.865, 2.174, 6.288], [0.768, 7.218, 10.265], [6.215, 6.732, 6.395], [8.341, 4.639, 10.354], [3.54, 0.118, 3.282], [2.883, 5.807, 7.344], [6.607, 3.544, 1.623], [1.613, 0.991, 8.348], [1.762, 1.683, 3.832], [7.39, 6.043, 2.041], [2.324, 5.109, 1.82], [0.507, 3.33, 2.481], [4.158, 3.225, 3.119], [8.329, 0.495, 4.538], [1.787, 3.399, 6.718], [2.125, 4.52, 4.438]], "Si": [[9.393, 9.596, 7.27], [5.574, 2.448, 7.323], [7.454, 0.551, 3.183], [0.861, 4.478, 1.49], [5.579, 2.653, 2.441], [0.556, 8.459, 3.032], [5.75, 6.085, 4.897], [1.457, 10.48, 7.204], [7.808, 0.334, 0.194], [7.678, 7.874, 10.079]]}}, "run_times": ["melt and quench on the learned potential PET-MAD-S 1.6 (with VASP's single points, to correct its pressure), 6 runs (98 to 101 atoms): 2,721 to 6,570 s each on 4 vCPUs (AMD EPYC, Intel Xeon).", "r²SCAN+rVV10 relaxation in VASP, 6 runs (98 to 101 atoms): 198 to 379 s each on 16 vCPUs (AMD EPYC, Intel Xeon).", "r²SCAN response to a field in VASP, 4 runs (98 to 101 atoms): 605 to 1,036 s each on 16 vCPUs (AMD EPYC, Intel Xeon).", "r²SCAN+rVV10 force constants in VASP, 4 runs (98 to 101 atoms): 412 to 756 s each on 16 vCPUs (AMD EPYC, Intel Xeon).", "r²SCAN+rVV10 elastic constants in VASP, 6 runs (98 to 101 atoms): 625 to 1,147 s each on 16 vCPUs (AMD EPYC, Intel Xeon).", "HSE06 levels in VASP, 4 runs (98 to 101 atoms): 93 to 172 s each on 16 vCPUs (AMD EPYC, Intel Xeon).", "r²SCAN optical spectrum in VASP, 4 runs (98 to 101 atoms): 305 to 622 s each on 16 vCPUs (AMD EPYC, Intel Xeon)."]}